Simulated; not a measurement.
{"formula": "Ca6GaSi2", "space_group": "Immm", "property": "relaxed structure and formation energy", "method": {"name": "r²SCAN", "program": "dft", "known_error": "On alloys and other crystals with few anions or none in our tests, it missed measured formation enthalpies by 0.05 eV per atom and volumes by 1.5% on average. Its competing phases and elements may have used any of our builds. Put on one zero, their energies agreed within 0.13 meV per atom in nine of ten, but about one magnetic run in fifty ended in another state."}, "notes": ["The hull is built from a list of measured and predicted phases of these elements, in the same method. Most of those were relaxed by a learned potential and then loosely by DFT, which in a few left the potential's cell as it was.", "The states at the Fermi level are averaged over about 0.1 eV.", "A label such as Ca1 counts that element's sites, in the structure's order.", "The formation energy is relative to fcc Ca, α-Ga and diamond Si.", "Our list of phases has no other structure of this formula, so none was compared."], "caution": "Some of these results are doubtful; see the notes after them.", "values": {"formation_energy_eV_per_atom": -0.421, "energy_above_hull_meV_per_atom": 77, "cohesive_energy_eV_per_atom": 3.16, "band_gap_eV": 0.0, "states_at_fermi_level_per_eV_per_atom": 0.51, "unenhanced_sommerfeld_coefficient_mJ_per_K2_per_mol_of_atoms": 1.2, "density_g_per_cm3": 2.33, "volume_Å3_per_atom": 28.95, "magnetic_order": "ferromagnetic", "kind_of_order_is_decided_in_this_method": false, "net_moment_μB_per_formula_unit": 1.55, "dimensions_of_bonding": 3, "is_polar": false, "nearest_neighbours_Å": {"Si–Si": 2.41, "Ca–Si": 3.01, "Ca–Ga": 3.23}, "neighbours": {"Ca1": "2 Si at 3.01 and 3.39 Å, 2 Ga at 3.28 and 3.30 Å and 9 Ca at 3.67 to 3.81 Å", "Ca2": "3 Si (1 at 3.01 and 2 at 3.05 Å), 1 Ga at 3.55 Å and 8 Ca at 3.57 to 3.74 Å", "Ca3": "3 Si (2 at 3.08 and 1 at 3.10 Å), 2 Ga at 3.23 and 3.87 Å and 7 Ca at 3.54 to 3.80 Å", "Ga1": "8 Ca (4 at 3.23 and 4 at 3.28 Å)", "Ga2": "12 Ca (4 at 3.30, 4 at 3.55 and 4 at 3.87 Å) [icosahedron]", "Si1": "8 Ca (2 at 3.01, 4 at 3.05 and 2 at 3.10 Å)", "Si2": "1 Si at 2.41 Å and 8 Ca (2 at 3.01, 4 at 3.08 and 2 at 3.39 Å)"}, "shortest_distances_of_other_pairs_Å": {"Ga–Si": 3.29}, "lowest_mixture_of_other_formulas": [{"formula": "Ca2Si", "space_group": "Pnma", "share_of_atoms": 0.667, "formation_energy_eV_per_atom": -0.544, "structure_is_from": "the Materials Project"}, {"formula": "Ca28Ga11", "space_group": "Imm2", "share_of_atoms": 0.241, "formation_energy_eV_per_atom": -0.362, "structure_is_from": "the Materials Project"}, {"formula": "Ca8Ga7", "space_group": "P2_13", "share_of_atoms": 0.093, "formation_energy_eV_per_atom": -0.519, "structure_is_by_analogy": true}], "energy_above_that_mixture_meV_per_atom": 77}, "structure": {"cell": {"a": 9.824, "b": 9.895, "c": 10.721}, "sites": [["Ca", "8l", 0, 0.1923, 0.2488], ["Ca", "8m", 0.3123, 0, 0.3336], ["Ca", "8n", 0.2746, 0.1788, 0], ["Ga", "2a", 0, 0, 0], ["Ga", "2c", 0.5, 0.5, 0], ["Si", "4g", 0, 0.3329, 0], ["Si", "4j", 0.5, 0, 0.1122]], "relaxed_in": "r²SCAN", "before_relaxation": {"source": "a calculated one from the Alexandria database", "space_group": "Immm", "cell": {"a": 9.802, "b": 10.05, "c": 10.705}, "sites": [["Ca", "8l", 0, 0.1905, 0.2486], ["Ca", "8m", 0.3157, 0, 0.3363], ["Ca", "8n", 0.2728, 0.1768, 0], ["Ga", "2a", 0, 0, 0], ["Ga", "2c", 0.5, 0.5, 0], ["Si", "4g", 0, 0.3254, 0], ["Si", "4j", 0.5, 0, 0.1124]]}}, "notes_on_the_results": {"notes": ["DFT reaches this structure both by itself and after a learned potential has taken the relaxation's first steps. No distortion of lower symmetry was looked for, except any that an order of spins or orbitals brings, so the crystal may be unstable against one.", "The magnetic order is undecided, since a rougher run with opposed spins, which are slight within the atomic spheres, ended near or below parallel spins and wasn't followed up. DFT often gives a metal weak moments that the real one lacks, so this one's may not be real."]}, "run_times": {"relaxation_and_ground_state": ["The learned potential PET-MAD, first guess at the structure, which DFT may not use (18 atoms): 14 s on 4 vCPUs (Intel Xeon).", "r²SCAN single point, 3 runs (18 atoms): from 19 s (3×3×3 k-mesh, spin-polarised) to 19 s (96 k-points, light settings) on 4 vCPUs (AMD EPYC), summing to 57 s.", "r²SCAN single point, 11 runs (18 atoms): from 13 s (192 k-points) to 61 s (192 k-points, spin-polarised) on 16 vCPUs, summing to 5.0 min.", "r²SCAN relaxation, 5 runs (18 atoms): from 13 s (72 k-points, 5 steps) to 66 s (72 k-points, spin-polarised, 9 steps) on 16 vCPUs (AMD EPYC), summing to 2.8 min.", "r²SCAN single point with band energies (18 atoms, 192 k-points, bands at 90 k-points, spin-polarised): 48 s on 16 vCPUs (AMD EPYC).", "Together these used 2.4 vCPU-hours."]}}